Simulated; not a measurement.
{"formula": "NiMnTeO6", "space_group": "P4_2nm", "property": "effective masses", "method": {"name": "r²SCAN+U without spin–orbit coupling or phonons, as the bare bands' conductivity masses, averaged over each edge's carriers at 300 K", "program": "The DFT code and BoltzTraP2 26.3.1", "known_error": "We have no test on magnets, whose masses depend strongly on the functional and the U."}, "notes": ["A carrier's mass is the harmonic mean over directions.", "The distance to the next band is the least at one k-point, among the states within 0.1 eV of the edge.", "A density-of-states mass is that of one band with both spins which would hold as many carriers.", "The moments are held in their order, which a real crystal may have lost at 300 K. Another order, even of nearly the same energy, can halve or double a heavy mass.", "These masses can depend strongly on the U, and with the same U two codes differed by a quarter in one of our tests. Real carriers in such a crystal may hop as small polarons, which are left out.", "The remaining notes are on the crystal's structure and ground state.", "In our tests on oxides, the gap in r²SCAN with a U missed measured ones by 0.5 eV on average, and was about as often too wide as too narrow.", "r²SCAN+U can choose the wrong magnetic order, or give one to a crystal that really has none."], "caution": "Some of these results are doubtful; see the notes after them.", "values": {"electron_mass_mₑ": 0.67, "electron_masses_by_direction_mₑ": {"in the ab plane": 0.49, "along c": 2.7}, "electron_density_of_states_mass_mₑ": 0.48, "effective_density_of_conduction_states_at_300_K_per_cm3": 8.2e+18, "conduction_bottom_at": "A", "distance_to_the_next_conduction_band_of_its_spin_eV": 0.08, "distance_to_the_conduction_bottom_of_the_other_spin_eV": 1.11, "hole_mass_mₑ": 2.3, "hole_masses_by_direction_mₑ": {"in the ab plane": 1.9, "along c": 4.4}, "hole_density_of_states_mass_mₑ": 4.2, "effective_density_of_valence_states_at_300_K_per_cm3": 2.2e+20, "valence_top_at": "X", "distance_to_the_next_valence_band_of_its_spin_eV": 0.0, "distance_to_the_valence_top_of_the_other_spin_eV": 0.15}, "structure": {"cell": {"a": 4.544, "c": 8.961}, "sites": [["Ni", "2a", 0, 0, 0], ["Mn", "2a", 0, 0, 0.3309], ["Te", "2a", 0, 0, 0.6673], ["O", "4c", 0.1871, 0.1871, 0.4976], ["O", "4c", 0.1989, 0.1989, 0.1727], ["O", "4c", 0.201, 0.201, 0.8269]], "relaxed_in": "r²SCAN+U (U = 2.4 eV on Ni and 1.7 eV on Mn)", "starting_structure": "a calculated one from the Alexandria database"}, "ground_state": {"method": "r²SCAN+U", "program": "dft", "energy_above_hull_meV_per_atom": 0, "magnetic_order": "ferromagnetic"}, "notes_on_the_results": {"notes": ["Two bands of one spin meet at the valence top.", "The gap of these bands, 0.81 eV, is well under HSE06's, 1.65, but HSE06 can overstate the gaps of such compounds, so either may be the nearer."]}, "run_times": {"this_property": ["r²SCAN+U single point with band energies, 7 runs (18 atoms, 256 k-points, spin-polarised): from 16 s (bands at 1 k-point) to 2.3 min (bands at 228 k-points) on 16 vCPUs, summing to 10 min.", "BoltzTraP2, band interpolation and Boltzmann transport (18 atoms, 8 bands, 546 irreducible k-points): 19 s on 4 vCPUs (AMD EPYC).", "Together these used 2.7 vCPU-hours."]}}